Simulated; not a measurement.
{"material": "amorphous Zr₁O₁.₇₁N₀.₁₉ on monolayer MoS₂", "family": "amorphous insulators on monolayer channels", "design": {"channel": "MoS2", "host": "Zr", "guest": null, "share": 0.3, "nitrogen": 0.1}, "what": "one periodic stack of partly crystallised Zr₁O₁.₇₁N₀.₁₉ and monolayer MoS₂, with two interfaces", "formula": "Mo12Zr38H8N8O68S24", "method": "A stack is periodic, with one perfect trigonal prismatic sheet of 12 formula units between the two faces of a film of the insulator. The film was melted and quenched alone by the learned potential PET-MAD, with every mass set to 25 u, and four hydrogens on each face, which extra anions balance (two H₂O in an oxide). Restraints kept it within 21 Å, the anions apart, and each hydrogen on an anion near its face. That potential, with D3's dispersion, laid the sheet on the film and set the stack's height. Then r²SCAN+rVV10 relaxed its atoms for up to about eight steps at Γ, and r²SCAN at one other k-point lined up the sheet and the film's middle by the potentials at their atoms. The insulator's edges are medians over 6 cells of the glass alone, which PET-MAD quenched and r²SCAN relaxed. They are from PBE0 with 1/ε∞ of exact exchange, in one snapshot of PET-MAD's zero-point and 300 K vibrations. The sheet is cut from the 2H crystal, as r²SCAN+rVV10 relaxes that. Its edges are the free sheet's in HSE06, each moved as spin–orbit coupling moves r²SCAN's. The code is our DFT code, but for the crystal, the spin–orbit shifts and the glass's ε∞, which are VASP's.", "check_against_measurements": {"summary": "This method failed its check, against 20 barriers for holes by photoemission on MoS₂ and WS₂ of one or more layers. A change of insulator was 1.31 eV off (root mean square), where 0.5 was allowed and predicting no change gives 1.28. The values were 1.0 eV off, and the worst, one each of TiO₂ and ZnO, 2.5 eV. Three changes of channel on silica were 0.95 eV off, against 0.57. Six conduction edges by internal photoemission were from 0.4 eV too low to 1.4 eV too high. These figures are from before hydrogen was tethered to the anions in the melt. The channel's gap, which the barrier for electrons subtracts, is unchecked, as are the density, the permittivity and the bonds.", "properties": {}}, "caveats": ["The barriers rest on the dipoles of the film's faces, which the potential and the assumed amount of hydrogen set, and the standard errors leave that out. The potential feels no long-range field, and nothing keeps a film unpolarised. So a stack's barriers are for the film's middle, between faces whose own can differ by 2 eV. An insulator that is grown on a sheet may meet it quite differently, and its screening of the sheet's gap isn't included.", "A stack has a gap if r²SCAN gives it over 0.3 eV at its one k-point. The others are averaged in, and the mean is unsound if they are the majority.", "By our own rule, a cell is partly crystallised if its cations' strongest Bragg peak is over half a perfect crystal's. Glassy ones have 0.15 to 0.4 of it, and some lie between.", "The hybrid's gaps of these glasses can miss those of real films by about 2 eV either way. Silica's is 9.9 eV against a measured 8.9 (Afanas'ev and Stesmans, 2000).", "The quick quench leaves defects in some films, such as molecules of water, or silicon with under four anions."], "against_photoemission": "This very pair wasn't compared. In the check's ZrO₂ on monolayer MoS₂, the barrier for holes is 1.51 eV below one group's measured value. In the check's ZrO₂ on multilayer MoS₂, the barrier for holes is 0.23 eV above one group's measured value. Those two groups' measurements conflict by about 1.7 eV, once the calculated change with thickness is allowed for. Nitrogen moves the valence edge, and this design may miss by another amount.", "this_stack": {"electron_barrier_ev": 1.68, "hole_barrier_ev": 0.969, "r2scan_gap_at_one_k_point_ev": 1.733}, "mean_of_all_stacks": {"electron_barrier_ev": 1.592, "hole_barrier_ev": 1.056, "percent_with_a_gap": 100.0}, "partly_crystallised": true, "strongest_bragg_peak_of_the_cations": 0.575, "closest_pair_across_without_hydrogen": {"atoms": "S–O", "angstrom": 2.85}, "hydrogens_on_no_anion": 0, "quench_ps": 13.8, "structure_from_learned_potential": {"lattice_angstrom": [[11.0, 0.0, 0.0], [-5.5, 9.526, 0.0], [0.0, 0.0, 23.034]], "sites_fractional": [["Mo", 0.136, 0.6517, 0.0711], ["S", 0.8026, 0.3186, 0.0043], ["S", 0.8036, 0.3172, 0.1386], ["Mo", 0.3008, 0.9838, 0.0695], ["S", 0.9683, 0.6502, 0.0038], ["S", 0.9702, 0.6532, 0.1389], ["Mo", 0.1336, 0.1496, 0.0687], ["S", 0.8007, 0.8166, 0.0034], ["S", 0.8036, 0.8202, 0.1386], ["Mo", 0.3017, 0.4847, 0.0702], ["S", 0.967, 0.1513, 0.0023], ["S", 0.9701, 0.1511, 0.1375], ["Mo", 0.4694, 0.8187, 0.0713], ["S", 0.1351, 0.4849, 0.0032], ["S", 0.1357, 0.4844, 0.1382], ["Mo", 0.4663, 0.3161, 0.0705], ["S", 0.1344, 0.9828, 0.0019], ["S", 0.136, 0.9861, 0.1372], ["Mo", 0.635, 0.6522, 0.0724], ["S", 0.3027, 0.3188, 0.0019], ["S", 0.2971, 0.3142, 0.136], ["Mo", 0.8023, 0.9851, 0.0705], ["S", 0.4707, 0.6526, 0.0039], ["S", 0.4673, 0.6514, 0.139], ["Mo", 0.6352, 0.1505, 0.071], ["S", 0.3031, 0.8175, 0.0033], ["S", 0.3027, 0.8199, 0.1381], ["Mo", 0.803, 0.4845, 0.0721], ["S", 0.4695, 0.1516, 0.0026], ["S", 0.4649, 0.1489, 0.1369], ["Mo", 0.9692, 0.8183, 0.0706], ["S", 0.6349, 0.4858, 0.0058], ["S", 0.6331, 0.4815, 0.1395], ["Mo", 0.9696, 0.3176, 0.0707], ["S", 0.6351, 0.9843, 0.0034], ["S", 0.6367, 0.9856, 0.1388], ["O", 0.7581, 0.5598, 0.4097], ["Zr", 0.8179, 0.0063, 0.6848], ["O", 0.5396, 0.1693, 0.4685], ["O", 0.2545, 0.1303, 0.4464], ["O", 0.9586, 0.2903, 0.5547], ["O", 0.286, 0.9361, 0.4157], ["Zr", 0.8714, 0.826, 0.5744], ["Zr", 0.5718, 0.9982, 0.7814], ["O", 0.9802, 0.8749, 0.2772], ["O", 0.7115, 0.8578, 0.6188], ["Zr", 0.3353, 0.595, 0.4639], ["O", 0.2141, 0.6592, 0.871], ["Zr", 0.2982, 0.3714, 0.343], ["O", 0.1484, 0.9277, 0.6798], ["O", 0.4084, 0.4008, 0.2526], ["O", 0.5267, 0.6504, 0.4224], ["Zr", 0.8225, 0.9998, 0.4457], ["Zr", 0.6448, 0.6174, 0.4821], ["Zr", 0.7423, 0.5455, 0.8214], ["Zr", 0.7712, 0.2709, 0.5325], ["O", 0.7441, 0.6068, 0.723], ["O", 0.651, 0.9515, 0.3873], ["Zr", 0.8711, 0.3231, 0.7339], ["N", 0.367, 0.0825, 0.5803], ["O", 0.9403, 0.2152, 0.4339], ["O", 0.6587, 0.842, 0.7385], ["O", 0.5474, 0.4024, 0.4751], ["Zr", 0.077, 0.9251, 0.4564], ["Zr", 0.5804, 0.3758, 0.2666], ["O", 0.7819, 0.2997, 0.3456], ["Zr", 0.9878, 0.0587, 0.3145], ["O", 0.203, 0.4697, 0.653], ["O", 0.0826, 0.2919, 0.3261], ["Zr", 0.5995, 0.9073, 0.5646], ["O", 0.5055, 0.1269, 0.814], ["N", 0.6442, 0.6775, 0.8275], ["O", 0.6922, 0.7403, 0.3178], ["O", 0.1727, 0.7098, 0.6142], ["O", 0.8843, 0.7481, 0.4896], ["N", 0.7001, 0.1167, 0.7143], ["Zr", 0.5039, 0.9718, 0.4347], ["O", 0.3895, 0.8085, 0.7585], ["O", 0.0616, 0.5596, 0.3127], ["N", 0.935, 0.9453, 0.3892], ["Zr", 0.6391, 0.3294, 0.4037], ["O", 0.3717, 0.7599, 0.3982], ["Zr", 0.9646, 0.7667, 0.7247], ["O", 0.6972, 0.1043, 0.5964], ["O", 0.5754, 0.3105, 0.688], ["Zr", 0.5538, 0.1392, 0.6431], ["O", 0.3368, 0.529, 0.7597], ["Zr", 0.9426, 0.5923, 0.4656], ["O", 0.9191, 0.5066, 0.5453], ["O", 0.9796, 0.2064, 0.7045], ["O", 0.4174, 0.8364, 0.5082], ["Zr", 0.6978, 0.507, 0.6417], ["Zr", 0.8421, 0.705, 0.3351], ["N", 0.2404, 0.3986, 0.4297], ["O", 0.9115, 0.7472, 0.8107], ["O", 0.2023, 0.4915, 0.537], ["O", 0.243, 0.2066, 0.7769], ["O", 0.5901, 0.2047, 0.2518], ["O", 0.5209, 0.8886, 0.283], ["O", 0.2627, 0.2746, 0.5505], ["O", 0.4419, 0.896, 0.6217], ["O", 0.6472, 0.3168, 0.5819], ["Zr", 0.1027, 0.2771, 0.4965], ["O", 0.894, 0.7114, 0.637], ["O", 0.2719, 0.2727, 0.6618], ["O", 0.7582, 0.4895, 0.901], ["Zr", 0.5226, 0.7486, 0.3379], ["O", 0.6999, 0.6041, 0.5655], ["O", 0.5186, 0.5296, 0.6548], ["O", 0.6808, 0.054, 0.4919], ["O", 0.5346, 0.4235, 0.7862], ["O", 0.0104, 0.0467, 0.8513], ["O", 0.0874, 0.5505, 0.4205], ["O", 0.103, 0.9269, 0.5527], ["O", 0.9957, 0.0523, 0.4983], ["N", 0.2482, 0.9028, 0.3007], ["O", 0.8938, 0.4264, 0.6593], ["O", 0.919, 0.9329, 0.7366], ["Zr", 0.6551, 0.0897, 0.2977], ["O", 0.5289, 0.1029, 0.3644], ["Zr", 0.5505, 0.6158, 0.7502], ["Zr", 0.1812, 0.079, 0.623], ["O", 0.0209, 0.7551, 0.3907], ["Zr", 0.3453, 0.4562, 0.6038], ["O", 0.7118, 0.9966, 0.8349], ["N", 0.4813, 0.3189, 0.3479], ["O", 0.9741, 0.0168, 0.6217], ["O", 0.8327, 0.0855, 0.2861], ["O", 0.1326, 0.7595, 0.4905], ["N", 0.1089, 0.6928, 0.7388], ["O", 0.7661, 0.5368, 0.2843], ["O", 0.4082, 0.0474, 0.7089], ["Zr", 0.1825, 0.3249, 0.7325], ["Zr", 0.4384, 0.2244, 0.7626], ["Zr", 0.2101, 0.6178, 0.7898], ["O", 0.3563, 0.5641, 0.3181], ["O", 0.8185, 0.3721, 0.4527], ["Zr", 0.2663, 0.863, 0.5559], ["Zr", 0.1922, 0.7452, 0.3626], ["O", 0.8017, 0.4135, 0.7856], ["O", 0.2037, 0.1503, 0.318], ["Zr", 0.2778, 0.8369, 0.6922], ["Zr", 0.3311, 0.0858, 0.3529], ["Zr", 0.401, 0.2183, 0.5095], ["O", 0.067, 0.4074, 0.7765], ["Zr", 0.9792, 0.3689, 0.3718], ["O", 0.4618, 0.5879, 0.5315], ["O", 0.7144, 0.8387, 0.5073], ["Zr", 0.7947, 0.8737, 0.8127], ["Zr", 0.056, 0.4931, 0.6026], ["H", 0.0463, 0.5531, 0.2714], ["H", 0.4039, 0.4719, 0.2298], ["H", 0.0762, 0.8873, 0.2768], ["H", 0.2854, 0.9033, 0.2601], ["H", 0.0956, 0.096, 0.8269], ["H", 0.0225, 0.1046, 0.8846], ["H", 0.2153, 0.7094, 0.9052], ["H", 0.7854, 0.4217, 0.911]]}, "structure_after_r2scan": {"lattice_angstrom": [[11.0, 0.0, 0.0], [-5.5, 9.526, 0.0], [0.0, 0.0, 23.034]], "sites_fractional": [["Mo", 0.1051, 0.6187, 0.0732], ["S", 0.7717, 0.2861, 0.005], ["S", 0.7719, 0.2844, 0.1407], ["Mo", 0.2709, 0.9516, 0.0721], ["S", 0.9391, 0.6187, 0.0054], ["S", 0.9392, 0.6194, 0.1412], ["Mo", 0.1038, 0.1177, 0.0712], ["S", 0.7705, 0.7839, 0.0049], ["S", 0.7721, 0.7868, 0.141], ["Mo", 0.2712, 0.4517, 0.0727], ["S", 0.937, 0.1186, 0.0039], ["S", 0.9388, 0.1181, 0.1398], ["Mo", 0.4387, 0.7861, 0.073], ["S", 0.105, 0.4525, 0.0048], ["S", 0.1047, 0.4513, 0.1409], ["Mo", 0.4366, 0.2841, 0.0729], ["S", 0.1037, 0.95, 0.004], ["S", 0.105, 0.9526, 0.1398], ["Mo", 0.6047, 0.6191, 0.0737], ["S", 0.2719, 0.2859, 0.0041], ["S", 0.2673, 0.2817, 0.1394], ["Mo", 0.7711, 0.9519, 0.0723], ["S", 0.4389, 0.6191, 0.0053], ["S", 0.4371, 0.6188, 0.1408], ["Mo", 0.6044, 0.1188, 0.0725], ["S", 0.2716, 0.7847, 0.005], ["S", 0.2719, 0.7862, 0.1406], ["Mo", 0.7727, 0.4525, 0.0731], ["S", 0.4378, 0.1189, 0.0044], ["S", 0.4359, 0.1165, 0.1398], ["Mo", 0.9379, 0.7849, 0.0729], ["S", 0.6041, 0.4522, 0.0063], ["S", 0.6053, 0.4505, 0.1408], ["Mo", 0.9385, 0.2854, 0.0726], ["S", 0.6041, 0.9518, 0.0046], ["S", 0.6059, 0.9533, 0.1405], ["O", 0.7674, 0.5759, 0.4092], ["Zr", 0.8278, 0.0148, 0.6854], ["O", 0.5565, 0.1856, 0.4741], ["O", 0.2719, 0.1221, 0.4684], ["O", 0.9645, 0.3024, 0.5531], ["O", 0.3066, 0.9654, 0.396], ["Zr", 0.8818, 0.8376, 0.5743], ["Zr", 0.5785, 0.0074, 0.7811], ["O", 0.9901, 0.8802, 0.2755], ["O", 0.72, 0.8724, 0.6184], ["Zr", 0.3437, 0.6075, 0.4634], ["O", 0.205, 0.6682, 0.8711], ["Zr", 0.3127, 0.3755, 0.3454], ["O", 0.16, 0.9385, 0.6835], ["O", 0.4131, 0.4049, 0.2484], ["O", 0.5386, 0.6689, 0.4231], ["Zr", 0.8356, 0.0159, 0.4453], ["Zr", 0.6567, 0.6345, 0.4823], ["Zr", 0.7512, 0.5536, 0.8223], ["Zr", 0.7761, 0.2827, 0.5293], ["O", 0.7526, 0.6146, 0.7247], ["O", 0.6645, 0.97, 0.3845], ["Zr", 0.8814, 0.3336, 0.7333], ["N", 0.3732, 0.09, 0.5885], ["O", 0.9553, 0.2305, 0.4345], ["O", 0.6671, 0.8476, 0.739], ["O", 0.5545, 0.4174, 0.4731], ["Zr", 0.0909, 0.943, 0.4548], ["Zr", 0.5866, 0.3871, 0.2664], ["O", 0.8101, 0.3088, 0.3356], ["Zr", 0.0056, 0.0663, 0.3127], ["O", 0.2075, 0.4811, 0.6526], ["O", 0.098, 0.2942, 0.3268], ["Zr", 0.6076, 0.9191, 0.5632], ["O", 0.5203, 0.1388, 0.8169], ["N", 0.6547, 0.6864, 0.8286], ["O", 0.7001, 0.75, 0.3152], ["O", 0.1804, 0.7203, 0.6113], ["O", 0.8971, 0.7602, 0.4895], ["N", 0.7107, 0.1252, 0.7137], ["Zr", 0.5133, 0.9894, 0.4327], ["O", 0.3969, 0.815, 0.7583], ["O", 0.083, 0.5687, 0.3114], ["N", 0.947, 0.9589, 0.388], ["Zr", 0.6384, 0.3458, 0.4082], ["O", 0.3832, 0.7755, 0.3981], ["Zr", 0.9738, 0.7746, 0.7258], ["O", 0.7007, 0.1194, 0.593], ["O", 0.5845, 0.3202, 0.689], ["Zr", 0.5639, 0.1504, 0.6449], ["O", 0.3455, 0.5358, 0.7611], ["Zr", 0.9545, 0.6078, 0.4624], ["O", 0.9274, 0.519, 0.5416], ["O", 0.9889, 0.2143, 0.7062], ["O", 0.4267, 0.8567, 0.5073], ["Zr", 0.707, 0.5193, 0.6419], ["Zr", 0.8495, 0.7133, 0.3327], ["N", 0.2558, 0.4074, 0.4313], ["O", 0.9228, 0.7527, 0.8119], ["O", 0.2101, 0.5034, 0.5361], ["O", 0.2532, 0.2138, 0.7783], ["O", 0.5475, 0.1855, 0.2613], ["O", 0.5294, 0.9025, 0.2858], ["O", 0.278, 0.2935, 0.5537], ["O", 0.4514, 0.9024, 0.6221], ["O", 0.6456, 0.3283, 0.5791], ["Zr", 0.1147, 0.2896, 0.498], ["O", 0.9007, 0.7211, 0.6382], ["O", 0.2798, 0.2849, 0.6636], ["O", 0.7595, 0.4888, 0.9022], ["Zr", 0.5326, 0.7586, 0.3385], ["O", 0.7082, 0.6156, 0.5655], ["O", 0.5277, 0.5402, 0.6558], ["O", 0.692, 0.0646, 0.4893], ["O", 0.5434, 0.4323, 0.7879], ["O", 0.0193, 0.0559, 0.8521], ["O", 0.1033, 0.5653, 0.4204], ["O", 0.106, 0.9294, 0.5574], ["O", 0.0067, 0.064, 0.498], ["N", 0.2491, 0.8864, 0.2867], ["O", 0.8965, 0.4327, 0.6571], ["O", 0.928, 0.9401, 0.7376], ["Zr", 0.6773, 0.0989, 0.3022], ["O", 0.5598, 0.134, 0.3681], ["Zr", 0.5598, 0.625, 0.751], ["Zr", 0.1885, 0.0884, 0.6262], ["O", 0.0279, 0.7634, 0.3873], ["Zr", 0.355, 0.4737, 0.6048], ["O", 0.7168, 0.0027, 0.8352], ["N", 0.4957, 0.3387, 0.3461], ["O", 0.9825, 0.0288, 0.6222], ["O", 0.8449, 0.0845, 0.2831], ["O", 0.1537, 0.7895, 0.482], ["N", 0.118, 0.6978, 0.736], ["O", 0.776, 0.5452, 0.2816], ["O", 0.4243, 0.0546, 0.7131], ["Zr", 0.1916, 0.3324, 0.7343], ["Zr", 0.4505, 0.2333, 0.765], ["Zr", 0.2172, 0.6266, 0.7894], ["O", 0.3733, 0.5696, 0.3198], ["O", 0.8276, 0.3855, 0.4471], ["Zr", 0.2714, 0.877, 0.5552], ["Zr", 0.2018, 0.7583, 0.3619], ["O", 0.8072, 0.418, 0.7857], ["O", 0.2242, 0.1511, 0.3182], ["Zr", 0.2892, 0.8473, 0.691], ["Zr", 0.3683, 0.0879, 0.3227], ["Zr", 0.4267, 0.2373, 0.521], ["O", 0.0754, 0.4164, 0.7772], ["Zr", 0.9965, 0.3813, 0.3695], ["O", 0.4726, 0.6092, 0.5323], ["O", 0.7288, 0.8533, 0.5071], ["Zr", 0.8025, 0.8836, 0.8137], ["Zr", 0.0617, 0.5034, 0.6013], ["H", 0.0612, 0.5629, 0.2705], ["H", 0.4134, 0.4868, 0.2329], ["H", 0.084, 0.8855, 0.2732], ["H", 0.263, 0.855, 0.247], ["H", 0.104, 0.1016, 0.8269], ["H", 0.0269, 0.127, 0.8789], ["H", 0.1586, 0.7127, 0.8895], ["H", 0.7636, 0.4038, 0.9059]]}, "definitions": "The barrier for holes is the channel's valence edge less the insulator's, and that for electrons is the insulator's conduction edge less the channel's. By our own rule, the glass's valence edge passes over one filled level for every 20 anions, which in oxides usually puts it 0.2 to 0.7 eV under the highest, and with nitrogen can put it further. Its conduction edge passes over up to as many empty levels that are spread over fewer than ten atoms.", "run_times": ["r²SCAN and HSE06 on the channel in our DFT code, 2 runs (3 to 12 atoms): 8 to 30 s each on 16 vCPUs (AMD EPYC, Intel Xeon).", "melt, quench and vibrations of the glass with PET-MAD, 6 runs (99 atoms): 1,173 to 2,043 s each on 4 vCPUs (AMD EPYC, Intel Xeon).", "r²SCAN relaxation of the glass in our DFT code, 6 runs (99 atoms): 108 to 392 s each on 16 vCPUs (AMD EPYC).", "levels of the glass in our DFT code, once with HSE06 and twice with dielectric-dependent PBE0, 6 runs (99 atoms): 217 to 528 s each on 16 vCPUs (AMD EPYC, Intel Xeon).", "melt and quench of the film with PET-MAD, 16 runs (122 atoms): 1,449 to 2,379 s each on 4 vCPUs (AMD EPYC).", "relaxation of the sheet on the film with PET-MAD and D3, 16 runs (158 atoms): 440 to 732 s each on 4 vCPUs (AMD EPYC).", "r²SCAN+rVV10 relaxation of the stack in our DFT code, 16 runs (158 atoms): 68 to 264 s each on 16 vCPUs (AMD EPYC, Intel Xeon)."]}